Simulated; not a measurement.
{"formula": "Ag7In2Ga2", "space_group": "C2/m", "property": "plasma frequency and Fermi velocity", "method": {"name": "r²SCAN", "program": "The DFT code and BoltzTraP2 26.3.1", "known_error": "In our tests on 28 metals, its plasma frequencies missed the measured ones by 13% in the median and were mostly too high, most of all in the magnets Fe and FeSn, at 1.7 and 2.6 times the measured."}, "notes": ["BoltzTraP2 interpolated the bands from 2076 irreducible k-points. The sums over the Fermi surface are at 300 K, without spin–orbit coupling. The plasma frequency is Drude's, unscreened. All electrons are taken to have one mean free path λ, which isn't calculated. Correlations that make electrons heavier are left out."], "values": {"plasma_frequency_eV": 5.94, "rms_fermi_velocity_1e5_m_per_s": 9.9, "resistivity_times_mean_free_path_1e-16_ohm_m2": 14.3, "lowest_plasma_frequency_eV": 5.4, "highest_plasma_frequency_eV": 6.72, "resistivity_times_mean_free_path_along_best_axis_1e-16_ohm_m2": 11.6, "resistivity_times_mean_free_path_along_worst_axis_1e-16_ohm_m2": 16.6}, "structure": {"cell": {"a": 10.01, "b": 9.638, "c": 4.994, "beta": 121.15}, "sites": [["Ag", "2a", 0, 0, 0], ["Ag", "4i", 0.3996, 0, 0.6317], ["Ag", "8j", 0.1715, 0.2441, 0.1747], ["In", "4h", 0, 0.1844, 0.5], ["Ga", "4i", 0.2805, 0, 0.0122]], "relaxed_in": "r²SCAN", "starting_structure": "a calculated one from the Alexandria database"}, "ground_state": {"method": "r²SCAN", "program": "dft", "energy_above_hull_meV_per_atom": 66, "magnetic_order": "none"}, "notes_on_the_results": {"notes": ["The plasma frequency is 6.72 eV at 9° from the normal to the bc plane, 5.62 along b and 5.40 at 9° from c, with a root mean square of 5.94. On their own k-mesh, these sums have 0.26 states per eV and atom at the Fermi level.", "The resistivity times λ is 11.6 × 10⁻¹⁶ Ω m² at 15° from the normal to the bc plane, 16.0 along b and 16.6 at 15° from c, with a harmonic mean of 14.3."]}, "run_times": {"this_property": ["r²SCAN single point with band energies, 9 runs (11 atoms, 245 k-points): from 12 s (bands at 110 k-points) to 33 s (bands at 692 k-points) on 16 vCPUs, summing to 3.8 min.", "BoltzTraP2, band interpolation and Boltzmann transport, 4 runs (11 atoms, 7 bands): from 10 s (110 irreducible k-points) to 30 s (2,076 irreducible k-points) on 4 vCPUs (Intel Xeon), summing to 70 s.", "Together these used 65 vCPU-minutes."]}}